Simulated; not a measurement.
{"formula": "C7H2ClF3O2", "space_group": "P2_1/c", "property": "effective masses", "method": {"name": "r²SCAN+rVV10 without spin–orbit coupling or phonons, as the bare bands' conductivity masses, averaged over each edge's carriers at 300 K", "program": "The DFT code and BoltzTraP2 26.3.1", "known_error": "We have no test on crystals of molecules, whose masses depend strongly on the functional, and whose real carriers often hop as small polarons."}, "notes": ["A carrier's mass is the harmonic mean over directions.", "The distance to the next band is the least at one k-point, among the states within 0.1 eV of the edge.", "Coordinates of k are in the reciprocal axes of the conventional cell.", "The remaining notes are on the crystal's structure and ground state.", "In a crystal of molecules, the gap in r²SCAN+rVV10 was typically 35 to 45% narrower than by G₀W₀ in our tests."], "structure": {"cell": {"a": 4.306, "b": 13.509, "c": 12.211, "beta": 106}, "sites": [["C", "4e", 0.0848, 0.2349, 0.271], ["C", "4e", 0.1415, 0.1379, 0.2438], ["C", "4e", 0.168, 0.1874, 0.7126], ["C", "4e", 0.2845, 0.1181, 0.1572], ["C", "4e", 0.3151, 0.2049, 0.6255], ["C", "4e", 0.372, 0.1976, 0.099], ["C", "4e", 0.3987, 0.1167, 0.5673], ["H", "4e", 0.1198, 0.112, 0.7329], ["H", "4e", 0.3815, 0.5666, 0.0354], ["O", "4e", 0.31, 0.0342, 0.5885], ["O", "4e", 0.4287, 0.6328, 0.0041], ["Cl", "4e", 0.3463, -0.0014, 0.1228], ["F", "4e", 0.0527, 0.0644, 0.3003], ["F", "4e", 0.0588, 0.7504, 0.6462], ["F", "4e", 0.5117, 0.1765, 0.0173]], "relaxed_in": "r²SCAN+rVV10", "starting_structure": "a measured one from the Crystallography Open Database"}, "values": {"electron_mass_mₑ": 2.3, "electron_masses_by_direction_mₑ": {"at 13° from a": 1.5, "along b": 2.6, "at 13° from the normal to the ab plane": 4.7}, "electron_density_of_states_mass_mₑ": 2.3, "effective_density_of_conduction_states_at_300_K_per_cm3": 8.8e+19, "conduction_bottom_at": "Γ", "distance_to_the_next_conduction_band_eV": 0.0, "hole_mass_mₑ": 2.6, "hole_masses_by_direction_mₑ": {"at 6° from a": 1.1, "at 6° from the normal to the ab plane": 4.2, "along b": 42}, "hole_density_of_states_mass_mₑ": 5.2, "effective_density_of_valence_states_at_300_K_per_cm3": 2.9e+20, "valence_top_at": "zone-boundary point k = (0.5, 0, 0)", "distance_to_the_next_valence_band_eV": 0.0}, "ground_state": {"method": "r²SCAN+rVV10", "program": "dft", "energy_above_hull_meV_per_atom": 233, "magnetic_order": "none"}, "notes_on_the_results": {"notes": ["Two bands meet at the valence top, to within 5 meV.", "The remaining notes are on the crystal's structure and ground state.", "Its volume ends 9% smaller than in the measured structure from which it began. The calculation leaves out thermal and zero-point expansion."]}, "run_times": {"this_property": ["r²SCAN+rVV10 single point with band energies, 7 runs (60 atoms, 20 k-points): from 20 s (bands at 5 k-points) to 2.8 min (bands at 320 k-points) on 16 vCPUs (Intel Xeon), summing to 9.8 min.", "BoltzTraP2, band interpolation and Boltzmann transport (60 atoms, 8 bands, 431 irreducible k-points): 8 s on 4 vCPUs (AMD EPYC).", "Together these used 2.6 vCPU-hours."]}}